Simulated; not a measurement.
{"series": "The ions of Si(NEtMe)X3, in the gas", "what_changes": "the ligand X", "about": "These values are gathered from the members' own records, and the series may have further members that aren't given here. A pair of members is compared in the methods that have both. The methods disagree on it if two put it in opposite orders, each by more than any stated margin, and it's otherwise too close to tell if one is within that margin. Signs are counted likewise. A percentage is null where the mean size is within the margin. Agreement between methods doesn't show that they're right.", "quantities": [{"quantity": "the vertical ionisation energy, in eV", "methods_and_checks": ["Single points in PySCF, in a triple-zeta basis with diffuse functions (quadruple zeta for CCSD(T)), on ωB97X-D3(BJ) structures, with a shared spin–orbit shift and, unless the value is vertical, zero-point energy. A member may never have been made. The check that follows covers only the members that are marked as within it. On 58 measured vertical ionisation energies of main-group molecules (all closed-shell, and mostly halides, hydrides and organics), ωB97M-V is off by a mean of 0.14 eV (1.3%), which passes the limit of 3% that was set beforehand, as do its trends."], "members": [{"member": "SiH3(NEtMe) (X = H)", "ωB97M-V": 8.41, "PBE0-D3(BJ)": 8.22, "r²SCAN-D4": 8.11, "B2GP-PLYP-D3(BJ)": 8.39, "CCSD(T)": 8.49}, {"member": "SiMe3(NEtMe) (X = Me)", "ωB97M-V": 7.9, "PBE0-D3(BJ)": 7.68, "r²SCAN-D4": 7.56, "B2GP-PLYP-D3(BJ)": 7.89, "CCSD(T)": 7.99}, {"member": "SiF3(NEtMe) (X = F)", "ωB97M-V": 9.4, "PBE0-D3(BJ)": 9.24, "r²SCAN-D4": 9.09, "B2GP-PLYP-D3(BJ)": 9.41, "CCSD(T)": 9.51}, {"member": "SiCl3(NEtMe) (X = Cl)", "ωB97M-V": 9.04, "PBE0-D3(BJ)": 8.85, "r²SCAN-D4": 8.7, "B2GP-PLYP-D3(BJ)": 9.03, "CCSD(T)": 9.14}, {"member": "Si(NMe2)3(NEtMe) (X = NMe2, dimethylamido)", "ωB97M-V": 7.76, "PBE0-D3(BJ)": 7.21, "r²SCAN-D4": 6.85, "B2GP-PLYP-D3(BJ)": 7.38}, {"member": "Si(NEtMe)(OMe)3 (X = OMe, methoxo)", "ωB97M-V": 8.33, "PBE0-D3(BJ)": 8.12, "r²SCAN-D4": 7.96, "B2GP-PLYP-D3(BJ)": 8.31}], "agreement": {"margin": 0.05, "all methods": {"on_each_member's_sign": {"agree": 6, "disagree": 0}, "on_each_pair's_order": {"agree": 15, "disagree": 0}}, "PBE0-D3(BJ) against ωB97M-V": {"on_each_member's_sign": {"agree": 6, "disagree": 0}, "on_each_pair's_order": {"agree": 15, "disagree": 0}, "mean_difference": -0.253, "mean_absolute_difference_as_percent_of_the_mean_size": 3.0, "mean_absolute_difference_in_changes_between_members_as_percent_of_their_mean_size": 17.6}, "r²SCAN-D4 against ωB97M-V": {"on_each_member's_sign": {"agree": 6, "disagree": 0}, "on_each_pair's_order": {"agree": 15, "disagree": 0}, "mean_difference": -0.428, "mean_absolute_difference_as_percent_of_the_mean_size": 5.1, "mean_absolute_difference_in_changes_between_members_as_percent_of_their_mean_size": 27.6}, "B2GP-PLYP-D3(BJ) against ωB97M-V": {"on_each_member's_sign": {"agree": 6, "disagree": 0}, "on_each_pair's_order": {"agree": 15, "disagree": 0}, "mean_difference": -0.0717, "mean_absolute_difference_as_percent_of_the_mean_size": 0.9, "mean_absolute_difference_in_changes_between_members_as_percent_of_their_mean_size": 17.0}, "CCSD(T) against ωB97M-V": {"on_each_member's_sign": {"agree": 4, "disagree": 0}, "on_each_pair's_order": {"agree": 6, "disagree": 0}, "mean_difference": 0.095, "mean_absolute_difference_as_percent_of_the_mean_size": 1.1, "mean_absolute_difference_in_changes_between_members_as_percent_of_their_mean_size": 1.9}}}, {"quantity": "the adiabatic ionisation energy, in eV", "methods_and_checks": ["Single points in PySCF, in a triple-zeta basis with diffuse functions (quadruple zeta for CCSD(T)), on ωB97X-D3(BJ) structures, with a shared spin–orbit shift and, unless the value is vertical, zero-point energy. A member may never have been made. Each ion has the lowest form that any start reached. Other isomers weren't searched for, and may lie lower. The check that follows covers only the members that are marked as within it. On 34 measured adiabatic ionisation energies of main-group molecules (mostly small hydrides, halides and alkyls, and none of Ga, In, Sn or Zn), ωB97M-V is off by a mean of 0.16 eV (1.6%), which passes the limit of 3% that was set beforehand, as do its trends."], "members": [{"member": "SiH3(NEtMe) (X = H)", "ωB97M-V": 7.96, "PBE0-D3(BJ)": 7.81, "r²SCAN-D4": 7.71, "B2GP-PLYP-D3(BJ)": 7.93, "CCSD(T)": 8.03}, {"member": "SiMe3(NEtMe) (X = Me)", "ωB97M-V": 7.44, "PBE0-D3(BJ)": 7.26, "r²SCAN-D4": 7.16, "B2GP-PLYP-D3(BJ)": 7.42, "CCSD(T)": 7.53}, {"member": "SiF3(NEtMe) (X = F)", "ωB97M-V": 8.8, "PBE0-D3(BJ)": 8.65, "r²SCAN-D4": 8.51, "B2GP-PLYP-D3(BJ)": 8.79, "CCSD(T)": 8.88}, {"member": "SiCl3(NEtMe) (X = Cl)", "ωB97M-V": 8.45, "PBE0-D3(BJ)": 8.29, "r²SCAN-D4": 8.17, "B2GP-PLYP-D3(BJ)": 8.45, "CCSD(T)": 8.54}, {"member": "Si(NMe2)3(NEtMe) (X = NMe2, dimethylamido)", "ωB97M-V": 7.26, "PBE0-D3(BJ)": 7.04, "r²SCAN-D4": 6.85, "B2GP-PLYP-D3(BJ)": 7.21}, {"member": "Si(NEtMe)(OMe)3 (X = OMe, methoxo)", "ωB97M-V": 7.61, "PBE0-D3(BJ)": 7.44, "r²SCAN-D4": 7.31, "B2GP-PLYP-D3(BJ)": 7.55}], "agreement": {"margin": 0.05, "all methods": {"on_each_member's_sign": {"agree": 6, "disagree": 0}, "on_each_pair's_order": {"agree": 15, "disagree": 0}}, "PBE0-D3(BJ) against ωB97M-V": {"on_each_member's_sign": {"agree": 6, "disagree": 0}, "on_each_pair's_order": {"agree": 15, "disagree": 0}, "mean_difference": -0.172, "mean_absolute_difference_as_percent_of_the_mean_size": 2.2, "mean_absolute_difference_in_changes_between_members_as_percent_of_their_mean_size": 4.1}, "r²SCAN-D4 against ωB97M-V": {"on_each_member's_sign": {"agree": 6, "disagree": 0}, "on_each_pair's_order": {"agree": 15, "disagree": 0}, "mean_difference": -0.302, "mean_absolute_difference_as_percent_of_the_mean_size": 3.8, "mean_absolute_difference_in_changes_between_members_as_percent_of_their_mean_size": 7.9}, "B2GP-PLYP-D3(BJ) against ωB97M-V": {"on_each_member's_sign": {"agree": 6, "disagree": 0}, "on_each_pair's_order": {"agree": 15, "disagree": 0}, "mean_difference": -0.0283, "mean_absolute_difference_as_percent_of_the_mean_size": 0.4, "mean_absolute_difference_in_changes_between_members_as_percent_of_their_mean_size": 3.9}, "CCSD(T) against ωB97M-V": {"on_each_member's_sign": {"agree": 4, "disagree": 0}, "on_each_pair's_order": {"agree": 6, "disagree": 0}, "mean_difference": 0.0825, "mean_absolute_difference_as_percent_of_the_mean_size": 1.0, "mean_absolute_difference_in_changes_between_members_as_percent_of_their_mean_size": 1.5}}}, {"quantity": "the peak of the total cross section for ionisation by electrons, in Å²", "methods_and_checks": ["The binary-encounter-Bethe (BEB) model, on PySCF's Hartree–Fock orbitals with its threshold moved to DFT's ionisation energy, or on G₀W₀'s levels from ωB97X-D3(BJ). Both have core potentials beyond Ne. On 13 measured peak cross sections of main-group molecules (etchants, CO2 and halides of Si, Ga, Ge and Sn), BEB on Hartree–Fock's levels is off by a mean of 1.54 Å² (20.6%), and it misses the limits that were set beforehand (20% in values, 50% in their differences, and 85% of those with the right sign). On those 13, BEB on G₀W₀'s levels is off by 22.7%, and misses the limits too. On 7 more (alcohols, oxides of nitrogen and C2H2), which are too few to judge, the two are off by 12.5% and 20.6%, or 16.1% and 19.5% with a rough value for SiMe4."], "members": [{"member": "SiH3(NEtMe) (X = H)", "BEB on Hartree–Fock's levels": 14.4, "BEB on G₀W₀'s levels": 15.7}, {"member": "SiMe3(NEtMe) (X = Me)", "BEB on Hartree–Fock's levels": 22.2, "BEB on G₀W₀'s levels": 24.7}, {"member": "SiF3(NEtMe) (X = F)", "BEB on Hartree–Fock's levels": 14.1, "BEB on G₀W₀'s levels": 15.9}, {"member": "SiCl3(NEtMe) (X = Cl)", "BEB on Hartree–Fock's levels": 21.2, "BEB on G₀W₀'s levels": 23.7}, {"member": "Si(NMe2)3(NEtMe) (X = NMe2, dimethylamido)", "BEB on Hartree–Fock's levels": 36.0, "BEB on G₀W₀'s levels": 41.3}, {"member": "Si(NEtMe)(OMe)3 (X = OMe, methoxo)", "BEB on Hartree–Fock's levels": 25.0, "BEB on G₀W₀'s levels": 28.4}], "agreement": {"BEB on G₀W₀'s levels against BEB on Hartree–Fock's levels": {"on_each_member's_sign": {"agree": 6, "disagree": 0}, "on_each_pair's_order": {"agree": 14, "disagree": 1}, "mean_difference": 2.8, "mean_absolute_difference_as_percent_of_the_mean_size": 12.6, "mean_absolute_difference_in_changes_between_members_as_percent_of_their_mean_size": 17.4}}}, {"quantity": "the mean static electronic polarisability, in Å³", "methods_and_checks": ["ωB97M-V without its VV10 term, in PySCF, with all electrons in x2c-TZVPPall and diffuse functions. The polarisability is the electronic part alone, from the dipole in small static fields. The check that follows covers only the members that are marked as within it. On 16 measured polarisabilities (of hydrides, halides, three metallocenes and OsO4), ωB97M-V is off by a mean of 0.31 Å³ (3.6%), which passes the limit of 6% that was set beforehand, as do its trends."], "members": [{"member": "SiH3(NEtMe) (X = H)", "ωB97M-V": 11.2}, {"member": "SiMe3(NEtMe) (X = Me)", "ωB97M-V": 16.3}, {"member": "SiF3(NEtMe) (X = F)", "ωB97M-V": 10.0}, {"member": "SiCl3(NEtMe) (X = Cl)", "ωB97M-V": 16.2}, {"member": "Si(NMe2)3(NEtMe) (X = NMe2, dimethylamido)", "ωB97M-V": 25.2}, {"member": "Si(NEtMe)(OMe)3 (X = OMe, methoxo)", "ωB97M-V": 17.4}]}]}